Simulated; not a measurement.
{"formula": "Rb4ThMo4O16", "space_group": "C2/c", "property": "point defect", "of": {"defect": "Ho on Th's site"}, "method": {"name": "DD-RSH-CAM supercell at one k-point, with the atoms held where r²SCAN left them after a search in PBEsol, and corrected for its size, with the 4f electrons of Ho held in the core, as many as Ho³⁺ has", "program": "VASP 6.6.1, with our DFT code for the band gap and the permittivities, and pydefect 0.10.1 for the correction", "known_error": "This sort of defect wasn't checked systematically, but donors' levels deeper than 0.1 eV were 0.4 eV from measured ones on average, and anion vacancies' 0.2 eV; any level at which the 4f shell of Ho gains or loses an electron is missing, and so is any charge that needs one."}, "notes": ["Charges from +1 to −1 were calculated, in a supercell of 100 atoms whose images lie 12.8 Å apart. There, at one mean-value k-point, away from Γ, VASP relaxed ten defect structures with PBEsol, and then, with r²SCAN, the best at each charge that the defect held. A relaxation stops, often at its first step in the second functional, once it is predicted to gain under 4 meV more in the first or 8 meV in the second, and that gain is counted. One that runs out of steps may have up to 50 meV left. The size correction (after Kumagai and Oba) uses a static permittivity of 7.3 to 10.3 by axis.", "The 4f electrons of Ho are held in the core, so any band edge, level or trapping that they would bring is left out.", "This Ho has no valence electron left to give once the defect's charge is −1, so at +1 the further holes are on the host's atoms. Only the nearest neighbours are listed, so longer bonds may be left out.", "The remaining notes are on the crystal's structure and ground state.", "In a wide-gap oxide of Ti, V, Nb, Ta, Mo or W, the gap in r²SCAN is typically 0 to 15% below the measured edge of absorption, by our tests."], "caution": "Some of these results are doubtful; see the notes after them.", "structure": {"cell": {"a": 26.921, "b": 6.39, "c": 11.408, "beta": 114.05}, "sites": [["Rb", "8f", 0.1106, 0.2483, 0.2058], ["Rb", "8f", 0.2253, 0.2523, 0.6494], ["Th", "4e", 0, 0.7475, 0.25], ["Mo", "8f", 0.0509, 0.2453, 0.474], ["Mo", "8f", 0.1637, 0.2176, 0.9182], ["O", "8f", 0.0027, 0.0535, 0.381], ["O", "8f", 0.0318, 0.362, 0.5919], ["O", "8f", 0.0554, 0.4408, 0.3678], ["O", "8f", 0.0911, 0.1583, 0.8393], ["O", "8f", 0.114, 0.1328, 0.5546], ["O", "8f", 0.1806, 0.4221, 0.8389], ["O", "8f", 0.1834, 0.2852, 0.0804], ["O", "8f", 0.1976, 0.01, 0.4051]], "relaxed_in": "r²SCAN", "starting_structure": "a measured one from the Crystallography Open Database"}, "values": {"host_band_gap_eV": 7.25, "stable_charges": [1, 0, -1], "transition_levels": [{"charges": "+1/0", "above_valence_band_eV": 2.45, "below_conduction_band_eV": 4.8}, {"charges": "0/-1", "above_valence_band_eV": 2.69, "below_conduction_band_eV": 4.56}]}, "ground_state": {"method": "r²SCAN", "program": "our DFT code", "energy_above_hull_meV_per_atom": 0, "magnetic_order": "none"}, "notes_on_the_results": {"notes": ["VASP then ran DD-RSH-CAM on four of the defect's structures and on the perfect cell, with the atoms held. Those are the states that were stable in r²SCAN or might become so, and the hybrid hasn't tested any other charge. The valence-band top is the perfect cell's highest level, moved by r²SCAN's step from its k-point to the true top, and the gap of 7.2 eV is DD-RSH-CAM's by our DFT code. These values leave out spin–orbit coupling, which hardly changes the ground state's gap. DD-RSH-CAM's share of exact exchange falls from 100% at short range to 33% at long range, which is the inverse of the crystal's electronic permittivity, and is half way between at 0.4 Å. Where a band edge is made of d levels whose shell isn't full, DD-RSH-CAM's gap can be far too wide: by 1 to 3 eV in the monoxides from MnO to NiO (Liu et al., 2020, J. Phys.: Condens. Matter 32, 015502). In our tests it is 0.7 eV too wide in TiO₂, whose shell is empty, and in LiCoO₂, whose cobalt has no moment, it is 6.5 eV where HSE06 gives 4.2. Where a band edge is made of f levels, DD-RSH-CAM's gap can be far too wide. In our tests of CeO₂ and ThO₂, whose f shells are empty, it is 5.0 and 7.3 eV, where HSE06 gives 3.6 and 6.1.", "As the Fermi level rises through the gap, the defect's charge goes from +1 to 0, then −1. (+1/0) lies 2.45 eV above the valence-band top and 4.80 eV below the conduction-band bottom. (0/−1) lies 2.69 eV above the valence-band top and 4.56 eV below the conduction-band bottom.", "Counting from the valence-band top, the study from r²SCAN's energies, in HSE06's gap of 5.1 eV, has (+1/0) unsettled at 0.89 eV; (0/−1) at 1.46 eV. That puts (0/−1) 3.69 eV below HSE06's conduction-band bottom. That study's energy at a charge of 0 isn't plain r²SCAN's, whose self-interaction tends to spread a carrier. The trapped hole's energy is taken from its orbital, as calculated in the same structure without that carrier.", "At a charge of −1, it has 8 O at 2.27 to 2.46 Å, where Th had 8 O at 2.32 to 2.50 Å. At a charge of 0, with one unpaired electron and 61% of the atoms' spin on one O, it has 8 O at 2.20 to 2.42 Å, where Th had 8 O at 2.32 to 2.50 Å. At a charge of +1, it has 8 O at 2.19 to 2.47 Å, where Th had 8 O at 2.32 to 2.50 Å, and lies 0.3 Å off the site, and 2 O atoms have moved 0.9 Å off their sites, and two O have formed a bond of 1.50 Å.", "At a charge of +1, DD-RSH-CAM leaves a force of 2.2 eV/Å, net of any in the perfect cell, on an atom, so that state might gain up to some tenths of an eV by relaxing. With self-interaction taken out, the study in r²SCAN traps a hole 1.46 eV from the valence-band top, at a charge of 0. Methods can differ by half an eV or more on such a carrier, even on one structure.", "The charge 0 is stable by only 0.12 eV, which is within this method's error, so it may not be stable at all. In the study in r²SCAN, the last hole at a charge of +1 is bound hardly more deeply, if at all, than one that traps itself in the perfect crystal, which gains 0.89 eV with its self-interaction avoided. So it may belong or pass to the host, and that charge may not be stable."]}, "run_times": {"this_property": ["Our DFT code, r²SCAN DFPT permittivity and Born charges with their ground state (50 atoms, 15 k-points, further k-points of its own for the field's response): 79 s on 16 vCPUs (Intel Xeon).", "Our DFT code, RPA@r²SCAN dielectric matrix at one q-point with its ground state (50 atoms, 3 k-points, 3,738 empty bands, 100 eV screening cutoff): 7.9 min on 16 vCPUs (AMD EPYC).", "Our DFT code, DD-RSH-CAM single point (50 atoms, 9 k-points): 4.9 min on 32 vCPUs (Intel Xeon).", "Our DFT code, DD-RSH-CAM's screened stand-in single point with band energies (50 atoms, 9 k-points, bands at 4 k-points): 8.1 min on 32 vCPUs (Intel Xeon).", "Our DFT code, r²SCAN single point (50 atoms, 15 k-points): 12 s on 16 vCPUs (AMD EPYC).", "Our DFT code, HSE06 single point with band energies (50 atoms, 9 k-points, bands at 4 k-points): 6.1 min on 32 vCPUs (AMD EPYC).", "Our DFT code, r²SCAN single point with band energies (50 atoms, 36 k-points, bands at 4 k-points): 22 s on 16 vCPUs (AMD EPYC).", "Our DFT code, r²SCAN DFPT Γ-point phonons, permittivity and Born charges with their ground state (50 atoms, 15 k-points, further k-points of its own for the field's response): 4.4 min on 16 vCPUs (AMD EPYC).", "pydefect, finite-size charge corrections, 20 runs: 2 to 5 s each on 4 vCPUs, summing to 53 s.", "Its runs, timed or not, include those on the perfect crystal, and the semilocal search for the defect's structures."]}}